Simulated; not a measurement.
{"formula": "K2PtS15", "space_group": "Cc", "property": "band gap under pressure", "method": {"name": "r²SCAN+rVV10, from cells of slightly less and more volume with the shape and atoms relaxed, at 0 K", "program": "dft", "known_error": "In our tests of r²SCAN on nine mostly stiff crystals without moments, the gap's dE/d ln V was on average 1.0 eV from the measured one and its dE/dP 7 meV per GPa, though a soft crystal's error per GPa can be many times that."}, "notes": ["The slopes leave out spin–orbit coupling, which can change them.", "The remaining notes are on the crystal's structure and ground state.", "The gap in r²SCAN+rVV10 is typically 20 to 30% too narrow, by our tests."], "caution": "Some of these results are doubtful; see the notes after them.", "structure": {"cell": {"a": 14.998, "b": 9.765, "c": 12.235, "beta": 92.16}, "sites": [["K", "4a", 0, 0.0643, 0], ["K", "4a", 0.0979, 0.3386, 0.2425], ["Pt", "4a", 0.2224, 0.2869, 0.6036], ["S", "4a", 0.0706, 0.2897, 0.8238], ["S", "4a", 0.0912, 0.3996, 0.526], ["S", "4a", 0.1493, 0.0782, 0.6535], ["S", "4a", 0.1877, 0.376, 0.7815], ["S", "4a", 0.232, 0.0851, 0.1388], ["S", "4a", 0.2387, 0.124, 0.9714], ["S", "4a", 0.2444, 0.2074, 0.4208], ["S", "4a", 0.292, 0.4983, 0.5507], ["S", "4a", 0.3198, 0.035, 0.425], ["S", "4a", 0.3283, 0.4057, 0.1921], ["S", "4a", 0.3658, 0.1993, 0.6648], ["S", "4a", 0.3998, 0.3042, 0.8035], ["S", "4a", 0.4445, 0.4953, 0.7505], ["S", "4a", 0.4674, 0.1136, 0.2365], ["S", "4a", 0.4796, 0.1928, 0.0798]], "relaxed_in": "r²SCAN+rVV10", "starting_structure": "a calculated one from the Materials Project"}, "values": {"gap_slope_with_pressure_meV_per_GPa": -82.1, "gap_slope_with_log_volume_eV": 1.22, "least_direct_gap_slope_with_log_volume_eV": 1.11, "hydrostatic_bulk_modulus_GPa": 14.9}, "ground_state": {"method": "r²SCAN+rVV10", "program": "dft", "energy_above_hull_meV_per_atom": 15, "band_gap_eV": 1.99, "band_gap_with_spin_orbit_eV": 1.99, "magnetic_order": "none"}, "notes_on_the_results": {"notes": ["With 2% less and more volume (steps of 0.02 in ln V), and the shape and atoms relaxed, the pressure changes by +0.32 and −0.27 GPa, which is a bulk modulus of 14.9 GPa. Each 1% of volume changes a by 0.23%, b by 0.29% and c by 0.49%, and the angles too.", "The r²SCAN+rVV10 gap changes by −24 meV when squeezed and by +25 meV when stretched, so dE/d ln V is 1.22 eV and dE/dP is −82.1 meV per GPa.", "The least direct gap changes by −24 meV when squeezed and by +20 meV when stretched, so its dE/d ln V is 1.11 eV and its dE/dP is −74.6 meV per GPa.", "Its elastic constants didn't settle whether the structure is mechanically stable, and these results are for it with its symmetry kept."]}, "run_times": {"this_property": ["r²SCAN+rVV10 relaxation in a fixed cell, 9 runs (36 atoms, 48 k-points): from 60 s (4 steps) to 2.8 min (11 steps) on 16 vCPUs (AMD EPYC), summing to 16 min.", "r²SCAN+rVV10 single point with band energies, 3 runs (36 atoms, 16 k-points): from 22 s (bands at 19 k-points) to 36 s (bands at 42 k-points) on 16 vCPUs (AMD EPYC), summing to 83 s.", "Together these used 4.7 vCPU-hours."]}}